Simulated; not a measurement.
{"formula": "NbPt5Zn", "space_group": "P4/mmm", "property": "Bader charges", "method": {"name": "r²SCAN, with Bader's analysis of the density", "program": "our DFT code", "known_error": "In our tests on over 100 crystals, our DFT code's and VASP's mean charges of an element differed by 0.01 e in the median, and by about 0.3 e at most, in perchlorates, where our DFT code's match a calculation with all the electrons."}, "notes": ["A Bader charge is not an oxidation state: in a salt it's usually smaller, and in an alloy it also counts how the atoms share the space.", "Our own script averages the atoms' charges, and gives any maximum of the density on a bond between two like atoms of a non-metal or metalloid to those atoms.", "Electrons between the atoms, as in an electride, count as an atom's unless the density has a maximum there.", "The values leave out spin–orbit coupling."], "structure": {"cell": {"a": 3.972, "c": 7.069}, "sites": [["Nb", "1a", 0, 0, 0], ["Pt", "1c", 0.5, 0.5, 0], ["Pt", "4i", 0, 0.5, 0.2723], ["Zn", "1d", 0.5, 0.5, 0.5]], "relaxed_in": "r²SCAN", "starting_structure": "a calculated one from the Alexandria database"}, "values": {"mean_charges_e": {"Nb": 1.78, "Pt": -0.47, "Zn": 0.58}, "mean_basin_volumes_Å3": {"Nb": 11.4, "Pt": 18.0, "Zn": 10.2}}, "ground_state": {"method": "r²SCAN", "program": "our DFT code", "energy_above_hull_meV_per_atom": 57, "magnetic_order": "none"}, "run_times": {"this_property": ["Our DFT code, r²SCAN single point with Bader charges (7 atoms, 810 k-points): 18 s on 4 vCPUs (AMD EPYC)."]}}